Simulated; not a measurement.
{"formula": "LaOI", "space_group": "P4/nmm", "property": "spin–orbit splittings at the band edges", "method": {"name": "r²SCAN with spin–orbit coupling", "program": "dft", "known_error": "In our tests on 11 semiconductors with no atom heavier than tellurium, r²SCAN's split-off energies were typically 5% under the measured ones (in Carrier and Wei, arXiv:cond-mat/0403409), while its gaps are usually too narrow, and its spin splittings have had only one test against measurement (Sakano et al., arXiv:1205.3005)."}, "notes": ["The bands, and so the gap, were made self-consistent with spin–orbit coupling, with no atom moved.", "The crystal has an inversion, which with time reversal keeps every level twofold, so no band's spins are split.", "The remaining notes are on the crystal's structure and ground state.", "The gap in r²SCAN+rVV10 is typically 20 to 30% too narrow, by our tests.", "With spin–orbit coupling a gap in r²SCAN+rVV10 is usually too narrow, so it needn't be nearer the real one than the gap without."], "structure": {"origin_choice": 2, "cell": {"a": 4.153, "c": 9.135}, "sites": [["La", "2c", 0.25, 0.25, 0.1297], ["O", "2a", 0.75, 0.25, 0], ["I", "2c", 0.25, 0.25, 0.666]], "relaxed_in": "r²SCAN+rVV10", "starting_structure": "a measured one from the Crystallography Open Database"}, "values": {"r²SCAN_gap_without_the_coupling_eV": 3.75, "r²SCAN_gap_with_the_coupling_eV": 3.44, "valence_top_at": "Γ", "conduction_bottom_at": "Γ", "valence_spin_splitting_meV": 0, "valence_spin_splitting_coefficient_α_eV_Å": 0, "conduction_spin_splitting_meV": 0, "conduction_spin_splitting_coefficient_α_eV_Å": 0}, "measured": ["Measured: band gap 4.82 eV (powder, diffuse reflectance).", "Measured: optical gap 4.82 eV (powder, diffuse reflectance edge)."], "ground_state": {"method": "r²SCAN+rVV10", "program": "dft", "energy_above_hull_meV_per_atom": 0, "magnetic_order": "none"}, "notes_on_the_results": {"notes": ["Without the coupling, the valence edge at Γ has three levels within 74 meV. With it, the second pair of levels there lies 73 meV lower than the first, and the third 600 meV lower. The closest fit to one threefold level has a split-off energy of 560 meV. That doesn't count as a value, since without the coupling another level lies 574 meV lower, and the coupling here may be strong enough to mingle the two.", "Without the coupling, the conduction edge isn't a threefold level that lies clear of the other bands, so it gets no split-off energy."]}, "run_times": {"this_property": ["r²SCAN single point, 2 runs (6 atoms): 5 s (64 k-points) and 7 s (256 k-points) on 4 vCPUs (AMD EPYC).", "r²SCAN single point with band energies, 2 runs (6 atoms, 64 k-points): 4 s (bands at 3 k-points) and 8 s (bands at 55 k-points) on 4 vCPUs (AMD EPYC).", "r²SCAN+SOC single point with band energies (6 atoms, 64 k-points, with a search for the band edges over many further k-points): 9 s on 16 vCPUs (AMD EPYC).", "Together these used 4.0 vCPU-minutes."]}}